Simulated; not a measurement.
{"formula": "CaAu2GeS4", "space_group": "I222", "property": "Mössbauer parameters", "of": {"nucleus": "197Au"}, "method": {"name": "r²SCAN+rVV10", "program": "dft", "known_error": "Those of linear gold(I) were 11 to 38% too small, and those of square-planar gold(III) up to 1.9 mm/s off, most of all where the measured one is near zero."}, "notes": ["Spin–orbit coupling is left out, which can move the gradients at and beside Au. In our tests it moved some heavy elements' by next to nothing, and Bi's in Bi₂Se₃ by over half.", "The remaining notes are on the crystal's structure and ground state.", "The gap in r²SCAN+rVV10 is typically 20 to 30% too narrow, by our tests."], "structure": {"cell": {"a": 6.297, "b": 6.92, "c": 8.454}, "sites": [["Ca", "2a", 0, 0, 0], ["Au", "4h", 0.5, 0.2836, 0], ["Ge", "2d", 0, 0.5, 0], ["S", "8k", 0.1973, 0.3074, 0.1552]], "relaxed_in": "r²SCAN+rVV10", "starting_structure": "a calculated one from the Alexandria database"}, "values": {"sites": {"Au": {"isomer_shift_mm_per_s": null, "quadrupole_splitting_mm_per_s": -5.07, "Vzz_1e21_V_per_m2": -47.8, "asymmetry": 0.01, "Vzz_axis": "towards a neighbouring S"}}}, "ground_state": {"method": "r²SCAN+rVV10", "program": "dft", "energy_above_hull_meV_per_atom": 59, "magnetic_order": "none"}, "notes_on_the_results": {"notes": ["The parameters are for atoms at rest. Velocities are for the γ ray of 77.3 keV. The splitting has the sign of eQVzz, for the ground level's tabulated quadrupole moment Q of +547 mb (Stone, IAEA, INDC(NDS)-0833, 2021).", "At Au the isomer shift comes out as +1.87 mm/s.", "By Löwdin's projections in the DFT code, Au's d orbitals hold 9.69 electrons, and dxy + dx²−y² − (dxz + dyz)/2 − dz² is +0.22, with z along the axis of Vzz. These counts move charge from anions to cations, so they compare only between sites with like neighbours, and to about 0.03 electron. A positive imbalance makes Vzz more positive, but uneven p orbitals, which aren't counted, often outweigh it.", "The isomer shift is against a source in Pt, from the density at the nucleus by a straight line that is fitted to the measured shifts of 12 sites. It misses those by nearly a fifth of their range, so the shift isn't given as a value."]}, "run_times": {"this_property": ["r²SCAN+rVV10 single point with electric field gradients (8 atoms, 6×6×6 k-mesh): 47 s on 4 vCPUs (Intel Xeon).", "r²SCAN+rVV10 single point (8 atoms, 6×6×6 k-mesh): 21 s on 4 vCPUs (AMD EPYC).", "Together these used 4.5 vCPU-minutes."]}}